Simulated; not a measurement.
{"formula": "Y2FeGe4", "space_group": "Amm2", "property": "magnetic moments under pressure", "method": {"name": "r²SCAN, from cells of slightly less and more volume with the shape and atoms relaxed, at 0 K", "program": "dft", "known_error": "In our tests of r²SCAN on three strongly magnetic metals, the net moment's fall with pressure was within 12% of the measured one in two of them, but three times too small in YFe₂, and in 29 crystals whose d ln m/d ln V was 1 or more, another meta-GGA found no magnetic order in half, and typically differed by a factor of two in the rest."}, "notes": ["The remaining notes are on the crystal's structure and ground state.", "r²SCAN puts the magnetic metals Cr, Fe and Co too low in energy beside many of their compounds, so one that has been made can seem unstable, most of all where that element is among its competing phases.", "r²SCAN can give a metal moments that are too large, or that the real one lacks, and can choose the wrong order."], "caution": "The crystal's structure or ground state is in some doubt; see the notes after the results.", "values": {"log_moment_slope_with_log_volume": 1.24, "hydrostatic_bulk_modulus_GPa": 81.3}, "structure": {"cell": {"a": 4.068, "b": 4.201, "c": 16.111}, "sites": [["Y", "2a", 0, 0, 0], ["Y", "2b", 0.5, 0, 0.2108], ["Fe", "2a", 0, 0, 0.7961], ["Ge", "2a", 0, 0, 0.3623], ["Ge", "2a", 0, 0, 0.6512], ["Ge", "2b", 0.5, 0, 0.5517], ["Ge", "2b", 0.5, 0, 0.8653]], "relaxed_in": "r²SCAN", "starting_structure": "a calculated one, made by putting other elements into a structure from the Materials Project or the Crystallography Open Database and relaxing it with the learned potential PET-OMat"}, "ground_state": {"method": "r²SCAN", "program": "dft", "energy_above_hull_meV_per_atom": 29, "magnetic_order": "antiferromagnetic"}, "notes_on_the_results": {"notes": ["With 2% less and more volume (steps of 0.02 in ln V), and the shape and atoms relaxed, in the same magnetic order, the pressure changes by +1.69 and −1.56 GPa, which is a bulk modulus of 81.3 GPa. Each 1% of volume changes a by 0.24%, b by 0.30% and c by 0.46%.", "The integral of the spin density's size, which is 0.40 μB per atom, changes by −2.57% when squeezed and by +2.39% when stretched, so d ln m/d ln V is 1.24.", "The remaining notes are on the crystal's structure and ground state.", "Against the structure on which the magnetic orders were first compared, the lowest one's relaxation strains the crystal by up to 1.9% and shifts atoms by up to 0.07 Å."]}, "run_times": {"this_property": ["r²SCAN relaxation in a fixed cell, 6 runs (28 atoms, 168 k-points, spin-polarised): from 3.8 min (2 steps) to 6.6 min (3 steps) on 16 vCPUs (Intel Xeon), summing to 30 min."]}}